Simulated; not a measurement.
{"series": "Guests put into the same voids of amorphous Ru₅₀Ti₅₀, in which only the guest changes", "guest": "Ti", "host": "amorphous Ru₅₀Ti₅₀", "what": "One extra Ti atom, put in turn into each cell's roomiest void and the roomiest that lies 4.5 Å or more from that, and the lowest way that was found out of the place in which it comes to rest. That can be the site of a host atom, which it has pushed away. These are single hops, often uphill or with neighbours moving too, and not a path across the film.", "method": "Plane-wave PAW DFT in our DFT code, in neutral cells at the host's own lattice, with a Gaussian smearing of 0.1 eV and no vibrational terms. r²SCAN relaxed the atoms to about 0.025 eV/Å, and ran climbing-image elastic bands to 0.06, at the one k-point (¼, ¼, ¼) and without the program's default test that a top has only one unstable direction. Its energies are single points with a search for lower electronic states, on a shifted 2×2×2 mesh, with a smooth cutoff centred on 510 eV, and are extrapolated to no smearing. PBEsol and RPBE have the same structures, scaled to the host's volume in that functional, with no relaxation or search of their own, so a very low barrier can come out negative. They start from r²SCAN's state, or for a foreign guest from V to Ni afresh, with a moment on it.", "search": "The learned potential PET-MAD-S 1.6 let the guest fall, up to six times, to any lower state that it found within 2 Å or behind a barrier under 0.3 eV. It then pulled it in up to 16 directions until it rested in a well 2 Å or more away, and relaxed up to six of those paths. r²SCAN ran up to four of the lowest. From r²SCAN's start, another learned potential then made bands to up to 32 points around the guest, and r²SCAN ran up to three of the lowest. Where r²SCAN met a lower start, both searches proposed again from there, for up to six rounds in all. r²SCAN's lowest band from the last start that moves the guest 1.8 Å or more is given, with any that ends in a well preferred. In 1 of the voids a like guest's result pointed to a much lower path or site, so its path, or its whole structure with this guest in its place, was tried too, with more rounds from any lower start. ", "definitions": "The solution energy is the cell's with the guest, less the host's and that of an atom of the guest's element. Where the host relaxed to a lower state once the guest was taken out, that state is the reference (host_settled_by_eV). The barrier is the path's top over its start, and the top over the element is the sum of those two. Any settling of the glass along the path counts in its top and end. An element's reference is its crystal, relaxed in each functional: hexagonal close-packed Ti. A rate is (kT/h) exp(−barrier/kT), with that prefactor assumed, for a guest that is already at the start. It ignores the hop back, and so is no rate of diffusion. Neighbours lie within 0.45 Å of the sum of the two covalent radii. Charges and volumes are Bader's, and are null where the program warned of unstable basins at or beside the guest, and for Be, whose charges proved erratic. Moments are Hirshfeld's, and in a host that is otherwise no magnet a small one on the cell alone may be an artefact. atoms_near lists those within 3.6 Å of the guest, by their x, y and z from it in Å. band is at the one k-point, and gives each image's distance of the guest from its start in Å, and its energy in eV. Of the other bands, an unfinished one was usually stopped as too high, so its top is no saddle, and one to no well ends under 0.05 eV below its top. band's_warnings are the program's own codes. estimated_change_at_a_relaxed_volume_eV comes from the pressures and the bulk modulus, and isn't included in any value.", "lab_check": "This missed its check. In 16 scored cases in glasses of metals alone, the main method's mean barrier was on average 48% from the measured activation energy of diffusion (Hahn et al., 1987; Dörner and Mehrer, 1991; Sharma et al., 1994; Faupel et al., 2003; Rigoni et al., 2024), and too low in all, where our mark was 20%. So these single hops' barriers and rates shouldn't be taken for those of long-range diffusion. Changes between guests in one glass were off by a mean of 0.18 eV, or 65% of their measured size, and 8 of the 8 over 0.3 eV had the right sign. Ag's mean barrier in CuZr was 32% over a doubtful measurement that we had set aside beforehand. No solution energy was checked.", "known_errors": "Sites differ, so in nitrides and carbides a case's mean solution energy has a standard error of about 0.24 eV (34% of its typical size), and its mean barrier one of 0.23 eV (18%). In other hosts those are 0.16 eV (26%) and 0.18 eV (16%). A missed path leaves a barrier too high, and a missed site leaves a solution energy too high and usually its barrier too low. A settling of the glass that no run exposed counts as binding, and leaves a solution energy too low. The later rounds of the search lowered the first round's top by over 0.1 eV in 161 of 791 voids. In 5% of hops the motion across the top is chiefly the host's, so the barrier of the guest's own step may differ. In 15 cases, a search twice as hard from another seed moved 90 solution energies by a mean of 0.24 eV (31% of their mean size): 22 down and 14 up by over 0.1 eV, and at worst by 2.0. It moved 88 barriers by a mean of 0.29 eV (22% of their mean size): 22 down and 24 up by over 0.1 eV, and at worst by 2.5. It moved those 15 cases' mean barriers by a mean of 0.16 eV (12% of their mean size). Going from the one k-point to the mesh moved 1309 barriers of voids and vacancies by a mean of 0.05 eV (5% of their mean size), and a 3×3×3 mesh then moved 16 voids' barriers by a mean of 0.02 eV (1% of their mean size). VASP's r²SCAN, on the same structures, differed from 23 barriers by a mean of 0.005 eV (0.5% of their mean size). The test of a top's order left 13 voids' barriers unchanged, 12 of them in metallic glasses. Three more, in trial cells of nitrides, gave no comparison, as the repeat found a lower start. No larger cell was tried.", "the_host": {"cells": "3 periodic cells with no surface, chosen from four or five for a low energy and no strong Bragg peak, though so small a cell can be partly ordered or demixed. Learned potentials quenched them from the melt (NEP89, under 1 GPa, at about 100 K/ps; PET-MAD-S 1.6 at about 100 and 2000 K/ps). The learned PET-MAD-S 1.6 annealed each briefly and kept whichever of 510 or more local disturbances, swaps of unlike atoms among them, lowered it, and r²SCAN relaxed it to about zero stress. Such a glass can still settle further, and a deposited film can be more porous, less pure or crystalline.", "atoms_in_a_cell": {"Ru": 50, "Ti": 50}, "in_r²SCAN_without_spin": {"density_g_cm3": 8.17, "one_cell's_rough_bulk_modulus_GPa": 200, "states_at_the_Fermi_level_per_eV_and_atom": 0.7, "mean_Bader_charges_e": {"Ru": -1.29, "Ti": 1.29}}}, "over_the_voids": {"solution_energy_eV": {"count": 6, "mean": {"r²SCAN": -0.47, "PBEsol": -0.53}, "r²SCAN's_standard_error": 0.23, "methods'_agreement_beyond_0.05_eV": {"on_each_member's_sign": {"agree": 6, "disagree": 0}, "on_each_pair's_order": {"agree": 14, "disagree": 1}}}, "barrier_eV": {"count": 6, "mean": {"r²SCAN": 1.29, "PBEsol": 1.23, "RPBE": 1.21}, "r²SCAN's_range": [1.96], "r²SCAN's_standard_error": 0.21, "methods'_agreement_beyond_0.05_eV": {"on_each_member's_sign": {"agree": 6, "disagree": 0}, "on_each_pair's_order": {"agree": 13, "disagree": 1, "too_close_to_tell": 1}}}, "top_over_the_element_eV": {"count": 6, "mean": {"r²SCAN": 0.82, "PBEsol": 0.7, "RPBE": 0.76}, "r²SCAN's_range": [-0.24, 1.45], "r²SCAN's_standard_error": 0.26, "methods'_agreement_beyond_0.05_eV": {"on_each_member's_sign": {"agree": 6, "disagree": 0}, "on_each_pair's_order": {"agree": 13, "disagree": 0, "too_close_to_tell": 2}}}}, "voids": [{"cell": 1, "solution_energy_eV": {"r²SCAN": -0.09, "PBEsol": -0.4, "RPBE": -0.2}, "barrier_eV": {"r²SCAN": 1.54, "PBEsol": 1.77, "RPBE": 1.53}, "top_over_the_element_eV": {"r²SCAN": 1.45, "PBEsol": 1.37, "RPBE": 1.33}, "end_over_start_eV": {"r²SCAN": 1.36, "PBEsol": 1.64, "RPBE": 1.31}, "log10_of_the_hop's_rate_per_s": {"100 °C": {"r²SCAN": -8.0, "PBEsol": -11.0, "RPBE": -7.8, "spread": 3.2}, "400 °C": {"r²SCAN": 1.6, "PBEsol": -0.1, "RPBE": 1.7, "spread": 1.8}}, "in_r²SCAN": {"start's_distance_from_the_void_Å": 0.5, "at_the_start": {"neighbours": {"Ru": {"count": 7, "shortest_Å": 2.44, "mean_Å": 2.77}, "Ti": {"count": 8, "shortest_Å": 2.69, "mean_Å": 3.09}}, "charge_e": 1.21, "volume_Å³": 10.0, "moment_μB": 0.0}, "host_atoms_displaced_over_1_Å_at_the_start": {"Ru": 2, "Ti": 1}, "rise_in_the_cell's_pressure_on_insertion_GPa": 1.53, "estimated_change_at_a_relaxed_volume_eV": {"solution_energy": -0.05, "barrier": -0.05}, "at_the_top": {"neighbours": {"Ru": {"count": 7, "shortest_Å": 2.33, "mean_Å": 2.9}, "Ti": {"count": 7, "shortest_Å": 2.5, "mean_Å": 2.92}}, "charge_e": 1.05, "volume_Å³": 10.9, "moment_μB": 0.0}, "moving_most_across_the_top": "the guest", "at_the_end": {"neighbours": {"Ru": {"count": 6, "shortest_Å": 2.32, "mean_Å": 2.66}, "Ti": {"count": 7, "shortest_Å": 2.69, "mean_Å": 3.03}}, "charge_e": 1.2, "volume_Å³": 10.3, "moment_μB": 0.0}, "jump_Å": 3.0, "neighbours_left_behind": 8, "other_atoms_that_moved_over_1_Å": ["Ru 2.2", "Ti 1.3", "Ti 1.2"], "band": [[0.0, 0.0], [0.2, 0.11], [0.4, 0.53], [0.8, 1.05], [1.1, 1.26], [1.4, 1.3], [1.7, 1.34], [2.0, 1.42], [2.5, 1.35], [2.7, 1.37], [3.0, 1.31]], "other_bands'_tops_eV": ["1.98", "2.01", "1.91 (unfinished)", "1.99 (unfinished)", "2.02 (unfinished)", "2.36 (unfinished)"], "moved_with_spin": false, "rise_in_the_cell's_pressure_from_start_to_top_GPa": 0.61}}, {"cell": 1, "took_the_site_of_a_host_atom": "Ru", "solution_energy_eV": {"r²SCAN": -0.49, "PBEsol": -0.33, "RPBE": -0.35}, "barrier_eV": {"r²SCAN": 1.63, "PBEsol": 1.42, "RPBE": 1.45}, "top_over_the_element_eV": {"r²SCAN": 1.14, "RPBE": 1.1}, "end_over_start_eV": {"r²SCAN": 0.86, "PBEsol": 0.55, "RPBE": 0.71}, "log10_of_the_hop's_rate_per_s": {"100 °C": {"r²SCAN": -9.1, "PBEsol": -6.3, "RPBE": -6.6, "spread": 2.8}, "400 °C": {"r²SCAN": 0.9, "PBEsol": 2.5, "RPBE": 2.3, "spread": 1.6}}, "in_r²SCAN": {"start's_distance_from_the_void_Å": 2.3, "at_the_start": {"neighbours": {"Ru": {"count": 6, "shortest_Å": 2.42, "mean_Å": 2.59}, "Ti": {"count": 7, "shortest_Å": 2.71, "mean_Å": 3.12}}, "charge_e": 1.22, "volume_Å³": 10.1, "moment_μB": 0.0}, "host_atoms_displaced_over_1_Å_at_the_start": {"Ru": 4, "Ti": 1}, "rise_in_the_cell's_pressure_on_insertion_GPa": 2.28, "estimated_change_at_a_relaxed_volume_eV": {"solution_energy": -0.12, "barrier": -0.01}, "at_the_top": {"neighbours": {"Ru": {"count": 7, "shortest_Å": 2.29, "mean_Å": 2.7}, "Ti": {"count": 5, "shortest_Å": 2.72, "mean_Å": 3.07}}, "charge_e": 1.17, "volume_Å³": 10.8, "moment_μB": 0.0, "atoms_near": "Ru -1.69 1.10 -1.09; Ru 0.20 -2.32 -0.60; Ru 2.46 -0.60 -0.06; Ru 1.23 1.72 -1.54; Ti -0.24 -1.73 2.08; Ru -1.96 1.18 1.75; Ti -0.56 2.79 0.75; Ru -0.62 -0.46 -2.90; Ti 2.27 1.79 0.84; Ru -2.68 -1.24 1.18; Ti 1.90 -0.86 -2.47; Ti -2.47 -1.75 -1.59"}, "moving_most_across_the_top": "Ru, 2.3 Å from the guest", "at_the_end": {"neighbours": {"Ru": {"count": 8, "shortest_Å": 2.44, "mean_Å": 2.99}, "Ti": {"count": 6, "shortest_Å": 2.61, "mean_Å": 2.9}}, "charge_e": 1.12, "volume_Å³": 11.5, "moment_μB": 0.3, "cell's_moment_μB": 0.6, "moment's_size_in_each_method_μB": {"r²SCAN": 0.3, "PBEsol": 0.0, "RPBE": 0.0}}, "jump_Å": 3.17, "neighbours_left_behind": 7, "other_atoms_that_moved_over_1_Å": ["Ti 2.3", "Ru 1.8", "Ti 1.3"], "band": [[0.0, 0.0], [0.1, 0.12], [0.2, 0.43], [0.5, 1.13], [0.9, 1.36], [1.2, 1.29], [1.5, 1.28], [1.6, 1.65], [1.9, 1.59], [2.5, 1.23], [3.2, 0.93]], "other_bands'_tops_eV": ["1.65", "2.20 (unfinished)", "2.20 (unfinished)", "2.41 (unfinished)", "2.77 (unfinished)"], "moved_with_spin": false, "rise_in_the_cell's_pressure_from_start_to_top_GPa": 0.13}}, {"cell": 2, "solution_energy_eV": {"PBEsol": -1.31, "RPBE": -1.13}, "barrier_eV": {"r²SCAN": 0.87, "PBEsol": 0.85, "RPBE": 0.86}, "top_over_the_element_eV": {"r²SCAN": -0.24, "PBEsol": -0.46, "RPBE": -0.26}, "end_over_start_eV": {"r²SCAN": 0.43, "PBEsol": 0.3, "RPBE": 0.41}, "log10_of_the_hop's_rate_per_s": {"100 °C": {"r²SCAN": 1.1, "PBEsol": 1.3, "RPBE": 1.2, "spread": 0.2}, "400 °C": {"r²SCAN": 6.6, "PBEsol": 6.7, "RPBE": 6.7, "spread": 0.1}}, "in_r²SCAN": {"start's_distance_from_the_void_Å": 1.3, "at_the_start": {"neighbours": {"Ru": {"count": 6, "shortest_Å": 2.41, "mean_Å": 2.59}, "Ti": {"count": 7, "shortest_Å": 2.68, "mean_Å": 3.13}}, "charge_e": 0.98, "volume_Å³": 11.6, "moment_μB": 0.0, "atoms_near": "Ru -1.75 1.33 0.98; Ru 1.61 -0.13 -1.85; Ru -0.32 2.00 -1.49; Ru 2.28 1.21 0.20; Ti 0.45 -2.53 -0.78; Ru -1.00 -0.97 -2.32; Ti -1.15 -0.81 2.42; Ru 0.85 1.00 2.58; Ti 0.37 2.85 0.93; Ti -2.68 -1.51 0.11; Ti 1.55 -1.86 2.25; Ti -2.71 0.98 -1.81"}, "host_atoms_displaced_over_1_Å_at_the_start": {"Ru": 1}, "rise_in_the_cell's_pressure_on_insertion_GPa": 1.75, "estimated_change_at_a_relaxed_volume_eV": {"solution_energy": -0.07, "barrier": 0.02}, "at_the_top": {"neighbours": {"Ru": {"count": 8, "shortest_Å": 2.44, "mean_Å": 2.89}, "Ti": {"count": 6, "shortest_Å": 2.66, "mean_Å": 3.03}}, "charge_e": 1.15, "volume_Å³": 10.9, "moment_μB": 0.0, "atoms_near": "Ru 0.17 0.78 -2.30; Ru 1.73 1.73 -0.23; Ru -0.13 1.59 2.09; Ru -2.29 1.30 -0.01; Ti -0.83 -1.89 -1.68; Ti 0.65 -1.39 2.24; Ti -2.10 -0.27 1.98; Ru 0.79 -2.89 0.33; Ti 3.10 -0.41 -0.18; Ti -0.45 3.12 0.06; Ru 2.39 0.44 2.06; Ru 1.60 -1.89 -2.18; Ru -2.33 -0.04 -2.53"}, "moving_most_across_the_top": "the guest", "at_the_end": {"neighbours": {"Ru": {"count": 7, "shortest_Å": 2.41, "mean_Å": 2.74}, "Ti": {"count": 5, "shortest_Å": 2.82, "mean_Å": 2.94}}, "charge_e": 1.25, "volume_Å³": 10.4, "moment_μB": 0.0}, "jump_Å": 3.18, "neighbours_left_behind": 8, "other_atoms_that_moved_over_1_Å": ["Ti 2.4", "Ru 2.4", "Ru 2.3", "Ru 2.1", "Ru 1.5", "Ti 1.1"], "band": [[0.0, 0.0], [0.3, 0.36], [0.9, 0.99], [1.4], [1.8, 0.85], [1.9, 0.74], [2.0, 0.82], [2.2, 0.8], [2.3, 0.61], [2.4, 0.47], [3.2, 0.49]], "band's_warnings": ["neb_end_point"], "other_bands'_tops_eV": ["1.91", "2.08", "2.47", "2.47 (unfinished)", "2.49 (unfinished)", "2.54 (unfinished)"], "moved_with_spin": false, "rise_in_the_cell's_pressure_from_start_to_top_GPa": -0.3}}, {"cell": 2, "took_the_site_of_a_host_atom": "Ti", "solution_energy_eV": {"r²SCAN": -0.82, "PBEsol": -0.81, "RPBE": -0.72}, "barrier_eV": {"r²SCAN": 1.96, "PBEsol": 1.85, "RPBE": 1.72}, "top_over_the_element_eV": {"r²SCAN": 1.14, "PBEsol": 1.04, "RPBE": 1.01}, "end_over_start_eV": {"r²SCAN": 1.2, "RPBE": 1.1}, "log10_of_the_hop's_rate_per_s": {"100 °C": {"r²SCAN": -13.6, "PBEsol": -12.0, "RPBE": -10.4, "spread": 3.2}, "400 °C": {"r²SCAN": -1.5, "PBEsol": -0.7, "RPBE": 0.3, "spread": 1.8}}, "in_r²SCAN": {"start's_distance_from_the_void_Å": 3.4, "at_the_start": {"neighbours": {"Ru": {"count": 7, "shortest_Å": 2.46, "mean_Å": 2.71}, "Ti": {"count": 7, "shortest_Å": 2.94, "mean_Å": 3.14}}, "charge_e": 1.33, "volume_Å³": 10.2, "moment_μB": 0.0, "atoms_near": "Ru 0.45 -1.50 -1.90; Ru -0.29 1.67 1.90; Ru 0.46 1.45 -2.06; Ru -2.28 -0.78 -1.17; Ru 2.33 1.52 0.60; Ru 2.43 -1.50 0.49; Ti -2.72 0.79 0.79; Ru -1.09 -0.75 2.64; Ti 1.69 -0.11 2.45; Ti 2.54 0.02 -1.61; Ti -1.57 2.52 -1.01; Ti 0.50 -3.06 0.78; Ti -2.30 -2.10 0.83; Ti 0.84 3.42 -0.10"}, "host_atoms_displaced_over_1_Å_at_the_start": {"Ru": 2, "Ti": 5}, "rise_in_the_cell's_pressure_on_insertion_GPa": 1.83, "estimated_change_at_a_relaxed_volume_eV": {"solution_energy": -0.08, "barrier": -0.08}, "at_the_top": {"neighbours": {"Ru": {"count": 7, "shortest_Å": 2.59, "mean_Å": 2.95}, "Ti": {"count": 8, "shortest_Å": 2.76, "mean_Å": 3.15}}, "charge_e": 1.19, "volume_Å³": 12.1, "moment_μB": 0.0}, "moving_most_across_the_top": "the guest", "at_the_end": {"neighbours": {"Ru": {"count": 6, "shortest_Å": 2.41, "mean_Å": 2.75}, "Ti": {"count": 7, "shortest_Å": 2.67, "mean_Å": 2.92}}, "charge_e": 1.04, "volume_Å³": 11.1, "moment_μB": 0.0}, "jump_Å": 2.52, "neighbours_left_behind": 7, "other_atoms_that_moved_over_1_Å": ["Ru 2.5"], "band": [[0.0, 0.0], [0.2, 0.64], [0.5, 1.5], [0.4, 0.85], [0.4, 0.92], [0.8, 0.91], [0.7, 1.1], [2.2], [2.8, 0.75], [2.4, 1.52], [2.5, 1.22]], "band's_warnings": ["neb_end_point"], "other_bands'_tops_eV": ["1.81", "2.04 (unfinished)", "2.05 (unfinished)", "2.56 (unfinished)", "2.79 (unfinished)"], "moved_with_spin": false, "rise_in_the_cell's_pressure_from_start_to_top_GPa": 0.74}}, {"cell": 3, "took_the_site_of_a_host_atom": "Ru", "solution_energy_eV": {"r²SCAN": -0.76, "PBEsol": -0.62, "RPBE": -0.66}, "barrier_eV": {"PBEsol": 0.83, "RPBE": 1.01}, "top_over_the_element_eV": {"r²SCAN": 0.35, "PBEsol": 0.22, "RPBE": 0.35}, "end_over_start_eV": {"r²SCAN": 1.03, "PBEsol": 0.75, "RPBE": 0.95}, "log10_of_the_hop's_rate_per_s": {"100 °C": {"r²SCAN": -2.1, "PBEsol": 1.6, "RPBE": -0.8, "spread": 3.7}, "400 °C": {"r²SCAN": 4.8, "PBEsol": 6.9, "RPBE": 5.6, "spread": 2.1}}, "in_r²SCAN": {"start's_distance_from_the_void_Å": 3.1, "at_the_start": {"neighbours": {"Ru": {"count": 6, "shortest_Å": 2.43, "mean_Å": 2.77}, "Ti": {"count": 7, "shortest_Å": 2.85, "mean_Å": 2.99}}, "charge_e": 1.23, "volume_Å³": 10.8, "moment_μB": 0.0, "atoms_near": "Ru -1.33 -0.87 -1.83; Ru 0.09 2.47 0.26; Ru -1.23 0.66 2.25; Ru 1.44 -0.85 -2.17; Ru 2.65 0.95 -0.14; Ti -2.10 -1.59 1.10; Ti 1.46 1.20 2.19; Ti 1.10 1.64 -2.15; Ti -1.82 1.65 -1.60; Ti 2.60 -1.48 -0.09; Ti -0.08 -3.02 -0.87; Ti 0.12 -1.41 2.85; Ru -3.47 0.39 -0.03"}, "host_atoms_displaced_over_1_Å_at_the_start": {"Ru": 1, "Ti": 1}, "rise_in_the_cell's_pressure_on_insertion_GPa": 2.33, "estimated_change_at_a_relaxed_volume_eV": {"solution_energy": -0.13, "barrier": 0.05}, "at_the_top": {"neighbours": {"Ru": {"count": 5, "shortest_Å": 2.4, "mean_Å": 2.84}, "Ti": {"count": 8, "shortest_Å": 2.46, "mean_Å": 2.97}}, "charge_e": 0.88, "volume_Å³": 12.1, "moment_μB": 0.5, "cell's_moment_μB": 0.7, "moment's_size_in_each_method_μB": {"r²SCAN": 0.5, "PBEsol": 0.0, "RPBE": 0.0}, "atoms_near": "Ru -0.02 -2.23 0.88; Ti 1.73 0.14 -1.74; Ru -1.73 1.44 -1.24; Ti -1.53 -0.13 2.07; Ti -0.06 2.49 1.23; Ru 1.39 2.39 -1.03; Ti -1.64 -1.63 -1.94; Ru 2.81 -1.12 0.29; Ti 1.36 -0.97 2.63; Ti 2.75 1.31 0.93; Ru -0.38 0.24 -3.19; Ti 1.37 -2.72 -1.26; Ti -3.36 -0.11 0.04"}, "moving_most_across_the_top": "Ru, 3.2 Å from the guest", "at_the_end": {"neighbours": {"Ru": {"count": 4, "shortest_Å": 2.39, "mean_Å": 2.71}, "Ti": {"count": 8, "shortest_Å": 2.42, "mean_Å": 2.95}}, "charge_e": 0.81, "volume_Å³": 12.1, "moment_μB": 0.0}, "jump_Å": 2.28, "neighbours_left_behind": 6, "other_atoms_that_moved_over_1_Å": ["Ru 2.1", "Ti 1.8"], "band": [[0.0, 0.0], [0.0, 0.05], [0.1, 0.04], [0.6, 0.3], [0.9, 0.52], [1.1, 0.89], [1.3, 1.02], [1.6, 1.18], [2.0, 1.1], [2.2, 1.2], [2.3, 1.13]], "other_bands'_tops_eV": ["1.41", "1.41", "1.41", "1.41 (unfinished)"], "moved_with_spin": false, "rise_in_the_cell's_pressure_from_start_to_top_GPa": -0.54}}, {"cell": 3, "took_the_site_of_a_host_atom": "Ti", "solution_energy_eV": {"PBEsol": 0.28, "RPBE": 0.36}, "barrier_eV": {"PBEsol": 0.65, "RPBE": 0.67}, "top_over_the_element_eV": {"PBEsol": 0.93, "RPBE": 1.03}, "end_over_start_eV": {"PBEsol": -0.03, "RPBE": -0.09}, "log10_of_the_hop's_rate_per_s": {"100 °C": {"r²SCAN": 4.3, "PBEsol": 4.1, "RPBE": 3.9, "spread": 0.4}, "400 °C": {"r²SCAN": 8.4, "PBEsol": 8.3, "RPBE": 8.2, "spread": 0.2}}, "host_settled_by_eV": {"r²SCAN": 0.29}, "in_r²SCAN": {"start's_distance_from_the_void_Å": 1.5, "at_the_start": {"neighbours": {"Ru": {"count": 8, "shortest_Å": 2.48, "mean_Å": 2.87}, "Ti": {"count": 6, "shortest_Å": 2.58, "mean_Å": 2.88}}, "charge_e": 1.21, "volume_Å³": 10.3, "moment_μB": 0.0, "atoms_near": "Ru -0.48 2.43 -0.02; Ti 1.99 -0.61 -1.52; Ru 2.15 -0.79 1.32; Ru 0.17 0.96 -2.46; Ru -2.54 0.52 0.64; Ru 0.52 -2.57 -0.50; Ti -0.35 1.05 2.48; Ti -2.12 0.97 -1.69; Ti -2.37 -1.81 -0.12; Ti 0.14 -2.27 1.97; Ru 2.08 2.07 -1.04; Ti -0.50 -1.63 -2.63; Ru 1.82 2.16 1.62; Ru -1.89 -1.40 2.59"}, "host_atoms_displaced_over_1_Å_at_the_start": {"Ru": 1, "Ti": 1}, "rise_in_the_cell's_pressure_on_insertion_GPa": 1.86, "estimated_change_at_a_relaxed_volume_eV": {"solution_energy": -0.07, "barrier": 0.0}, "at_the_top": {"neighbours": {"Ru": {"count": 6, "shortest_Å": 2.49, "mean_Å": 2.82}, "Ti": {"count": 6, "shortest_Å": 2.45, "mean_Å": 2.72}}, "charge_e": 0.94, "volume_Å³": 11.2, "moment_μB": 0.3, "cell's_moment_μB": 0.4, "moment's_size_in_each_method_μB": {"r²SCAN": 0.3, "PBEsol": 0.0, "RPBE": 0.0}, "atoms_near": "Ti 2.24 0.39 -0.90; Ru 1.34 -2.04 -0.53; Ru -2.14 1.17 0.66; Ti -2.25 -1.27 0.02; Ti -1.56 1.51 -1.70; Ru 0.20 2.77 0.05; Ti 0.70 -1.73 2.06; Ti 0.28 1.54 2.37; Ti 0.13 -1.05 -2.71; Ru 0.71 1.60 -2.44; Ru -1.41 -0.85 2.54; Ru 2.70 -0.17 1.50"}, "moving_most_across_the_top": "the guest", "at_the_end": {"neighbours": {"Ru": {"count": 5, "shortest_Å": 2.37, "mean_Å": 2.57}, "Ti": {"count": 8, "shortest_Å": 2.92, "mean_Å": 3.15}}, "charge_e": 1.22, "volume_Å³": 10.7, "moment_μB": 0.0}, "jump_Å": 2.88, "neighbours_left_behind": 7, "other_atoms_that_moved_over_1_Å": ["Ti 2.7", "Ti 1.9", "Ru 1.1"], "band": [[0.0, 0.0], [0.3, 0.34], [0.8, 0.73], [1.2, 0.68], [1.2, 0.69], [1.4, 0.69], [1.6, 0.46], [1.9, 0.4], [2.3, 0.16], [2.7, -0.01], [2.9, -0.03]], "other_bands'_tops_eV": ["0.73", "0.73", "1.16 (unfinished)", "1.38 (unfinished)", "1.68 (unfinished)"], "moved_with_spin": false, "rise_in_the_cell's_pressure_from_start_to_top_GPa": -0.03}}], "run_times": ["a search for paths on the learned potential PET-MAD-S 1.6 (101 atoms): 3,137 s on 16 vCPUs (Intel Xeon).", "r²SCAN relaxations and elastic bands in our DFT code, for a guest in a void, 17 runs (101 atoms): 36 to 177 s each on one H100.", "searches for saddles and their ends with a learned potential, and not DFT, 8 runs (101 atoms): 27 to 214 s each on one shared H100.", "a search for paths on the learned potential PET-MAD-S 1.6, 2 runs (101 atoms): 1,917 to 1,918 s each on 4 vCPUs (AMD EPYC).", "searches for lower electronic states, and single points in r²SCAN, PBEsol and RPBE, in our DFT code, 8 runs (100 to 101 atoms): 43 to 126 s each on one H100.", "r²SCAN relaxation of an element's crystal in our DFT code (2 atoms): 12 s on 8 vCPUs (AMD EPYC).", "PBEsol relaxation of an element's crystal in our DFT code (2 atoms): 8 s on 8 vCPUs (AMD EPYC).", "RPBE relaxation of an element's crystal in our DFT code (2 atoms): 8 s on 8 vCPUs (AMD EPYC).", "searches for lower electronic states, and single points in r²SCAN, PBEsol and RPBE, in our DFT code, 2 runs (100 atoms): 41 to 43 s each on one H200."]}